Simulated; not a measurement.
{"formula": "La2S3", "space_group": "Pnma", "property": "orbital make-up of the electronic states", "method": {"name": "r²SCAN+rVV10, with Löwdin's projections of the states", "program": "our DFT code", "known_error": "In our tests on 61 crystals, our DFT code and VASP agreed within 0.05 eV on a centre and 1 point on a share nine times in ten, but another choice of orbitals often changes a share by 10 to 60% of itself, and typically moves a centre by 0.1 eV, or by 0.3 for an early metal's d and 0.7 for a metal's p."}, "notes": ["Our DFT code projects the states on free atoms' orbitals, made orthogonal by Löwdin's method, and our own script averages over energy, so counts and shares are approximate.", "A shell's centre is the mean energy of the middle 80% of its filled states, over all its element's atoms, and its marks are the means around their 10% and 90% points. Its count includes its share of the bonds, so a formally empty shell has one too.", "Energies are from the valence-band top, and states are counted down to −12 eV, or −17 for La 5d and S 3p. A shell may have gaps between its marks, so its centre is a mean and needn't be a level. Weight in a distant band can pull a mark far out, and the centre too.", "The shares of the highest filled and the lowest empty state are means over any states that are degenerate with them. Those within 0.3 eV can differ, since a flatter band nearby can outweigh that state.", "The rest of the states lies in shells that aren't named, such as most elements' outer s, or in no orbital, as between the atoms. Most metals' empty p shells aren't projected on, so their neighbours' counts and shares take in part of that weight.", "The d shell of La is wide enough to take in part of the neighbours' states, so its weight in the filled states can be too high.", "The f shell of La is empty in the free atom, so its count is mixed in from other states, and its weight in the filled states depends much on the projection.", "r²SCAN puts the empty f levels of La too low, so their share of the lowest empty states can be too high.", "The remaining notes are on the crystal's structure and ground state.", "The gap in r²SCAN+rVV10 is typically 20 to 30% too narrow, by our tests."], "caution": "The crystal's structure or ground state is in some doubt; see the notes after the results.", "structure": {"cell": {"a": 7.588, "b": 4.15, "c": 15.844}, "sites": [["La", "4c", 0.145, 0.25, 0.2045], ["La", "4c", 0.2645, 0.25, 0.9558], ["S", "4c", 0.0103, 0.25, 0.3903], ["S", "4c", 0.1463, 0.25, 0.7802], ["S", "4c", 0.3714, 0.25, 0.567]], "relaxed_in": "r²SCAN+rVV10", "starting_structure": "a measured one from the Crystallography Open Database"}, "values": {"filled_shells": {"La 5d": {"electrons_per_atom": 1.8, "centre_eV": null, "lower_mark_eV": null, "upper_mark_eV": -1.0}, "La 4f": {"electrons_per_atom": 0.2, "centre_eV": -1.34, "lower_mark_eV": -4.7, "upper_mark_eV": -0.4}, "S 3p": {"electrons_per_atom": 4.7, "centre_eV": -1.8, "lower_mark_eV": -3.2, "upper_mark_eV": -0.6}}, "shares_within_0.3_eV_of_the_valence_band_top_percent": {"S 3p": 87, "La 5d": 5, "La 4f": 5, "the rest": 3}, "shares_within_0.3_eV_of_the_conduction_band_bottom_percent": {"La 5d": 77, "La 4f": 8, "S 3p": 7, "the rest": 8}, "shares_of_the_highest_filled_state_percent": {"S 3p": 89, "La 4f": 6, "La 5d": 3, "the rest": 2}, "shares_of_the_lowest_empty_state_percent": {"La 5d": 81, "La 4f": 6, "S 3p": 5, "the rest": 8}}, "ground_state": {"method": "r²SCAN+rVV10", "program": "our DFT code", "energy_above_hull_meV_per_atom": 0, "magnetic_order": "none"}, "notes_on_the_results": {"notes": ["Part of La 5d lies far down, among the s bands, which pull its lower mark down to −11.4 eV, and can pull its centre too, which comes out at −3.24 eV, so neither is given as a value.", "The remaining notes are on the crystal's structure and ground state.", "Learned potentials relaxed some other structures of this formula and put them higher, and DFT didn't calculate them, so one may still be lower."]}, "run_times": {"this_property": ["Our DFT code, r²SCAN+rVV10 single point with density of states (20 atoms, 72 k-points, 448-point k-mesh for the density of states): 36 s on 16 vCPUs (AMD EPYC)."]}}